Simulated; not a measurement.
{"formula": "CoPdO2", "space_group": "R-3m", "property": "the elastic constants, and the bulk, shear and Young's moduli, in a hybrid", "method": {"name": "small strains in a hybrid, starting from the crystal as relaxed in B3LYP", "program": "dft", "run_in": "B3LYP", "as_run": ["The DFT code strained the relaxed crystal in B3LYP. Its stresses are corrected for a coarse k-mesh by runs of r²SCAN. r²SCAN has next to no gap there, so that correction is rough. With unscreened exchange a metal's shear constants may be further off."], "in_general": "The crystal is strained slightly along each independent direction, in the hybrid that relaxed it and its own magnetic order. Each cell's atoms are relaxed on a coarse k-mesh, and r²SCAN's change of stress on a fine one corrects for that, except in a magnetic or correlated insulator, or where a strain nearly closes r²SCAN's gap. The moduli are Hill's means at 0 K. The DFT code relaxes the crystal and each strained cell's atoms, and gives the stresses. Our own scripts combine them and fit the constants.", "caveats": ["Those differ slightly, which adds to the error of any difference between the runs, and can by itself fail a check."]}, "caution": "Some of these results are doubtful; see the notes after them.", "values": {"bulk_modulus_in_GPa": 210, "shear_modulus_in_GPa": 101, "Young's_modulus_in_GPa": 261}, "structure": {"cell": {"a": 2.87, "c": 17.803}, "sites": [["Co", "3a", 0, 0, 0], ["Pd", "3b", 0, 0, 0.5], ["O", "6c", 0, 0, 0.387]], "relaxed_in": "B3LYP", "starting_structure": "a calculated one from the Materials Project"}, "notes_on_the_results": {"notes": ["The DFT code strained the relaxed crystal in B3LYP. Its stresses are corrected for a coarse k-mesh by runs of r²SCAN. r²SCAN has next to no gap there, so that correction is rough. With unscreened exchange a metal's shear constants may be further off.", "Elastic constants in GPa (atoms relaxed under strains of about 2%, x along a and y in the plane of a and b): C₁₁ = 332, C₁₂ = 120, C₁₃ = 114, C₃₃ = 586, C₄₄ = 68.3, C₁₄ = −5.3.", "A polycrystal, by Hill's mean: bulk modulus 210 GPa, shear modulus 101 GPa, Young's modulus 261 GPa, Poisson's ratio 0.29.", "With 800 k-points on the coarse mesh in place of 675, the bulk and shear moduli are 210 and 103 GPa, and single strains' stiffnesses move by up to 6%.", "Held at the hybrid's lattice and not its own, and with its atoms relaxed, r²SCAN gives a bulk modulus of 196 GPa and a shear modulus of 93.1 GPa."], "on_the_method": {"caveats": ["With 800 k-points on the coarse mesh in place of 675, the bulk and shear moduli are 210 and 103 GPa, and single strains' stiffnesses move by up to 6%."]}}, "run_times": {"this_calculation": ["r²SCAN relaxation in a fixed cell for the elastic constants, 5 runs (4 atoms, 26×26×26 k-mesh): from 23 s (3 steps) to 3.3 min (5 steps) on 16 vCPUs (AMD EPYC), summing to 7.6 min.", "B3LYP relaxation in a fixed cell for the elastic constants, 4 runs (4 atoms, 675 k-points, 3 steps): 97 s to 4.2 min each on 16 vCPUs (AMD EPYC), summing to 9.5 min.", "r²SCAN single point for the elastic constants, 8 runs (4 atoms): from 10 s (675 k-points) to 16 s (800 k-points) on 4 vCPUs (AMD EPYC), summing to 1.8 min.", "r²SCAN single point for the elastic constants, 4 runs (4 atoms, 26×26×26 k-mesh): 22 to 68 s each on 16 vCPUs, summing to 3.1 min.", "B3LYP single point for the elastic constants, 4 runs (4 atoms, 800 k-points): 51 s to 3.4 min each on 16 vCPUs, summing to 7.5 min.", "Together these used 7.5 vCPU-hours."]}}